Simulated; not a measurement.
{"formula": "Rb2NpNb3O12", "space_group": "R-3m", "property": "refractive index and optical absorption", "method": {"name": "r²SCAN with spin–orbit coupling, by independent particles, with the shift that would give HSE06's gap without the coupling, and without excitons, local fields or phonons", "program": "dft", "known_error": "In our tests it missed 15 measured gaps of compounds of Tl, Pb or Bi by 0.4 eV on average, mostly too low, and eight refractive indices were 4% too high."}, "notes": ["Each transition is smeared by 0.1 eV, which limits how well an onset is placed.", "The remaining notes are on the crystal's structure and ground state.", "Where empty 5f levels set the gap, that in r²SCAN can be far narrower than a hybrid functional's, and we haven't tested it against measurement.", "With spin–orbit coupling a gap in r²SCAN is usually too narrow, so it needn't be nearer the real one than the gap without."], "caution": "Some of these results are doubtful; see the notes after them.", "structure": {"cell": {"a": 7.391, "c": 18.79}, "sites": [["Rb", "6c", 0, 0, 0.3929], ["Np", "3a", 0, 0, 0], ["Nb", "9d", 0.5, 0, 0.5], ["O", "18h", 0.1253, 0.8747, 0.1848], ["O", "18h", 0.1277, 0.8723, 0.9382]], "relaxed_in": "r²SCAN", "starting_structure": "a calculated one from the Alexandria database"}, "values": {"refractive_index_at_long_wavelengths": 2.11, "electronic_permittivity": 4.43, "refractive_index_at_589_nm": 2.21, "refractive_index_at_589_nm_by_polarisation": {"across c": 2.22, "along c": 2.18}, "birefringence_at_long_wavelengths": 0.047, "birefringence_at_589_nm": 0.037, "abbe_number": null, "onset_of_direct_absorption_at_1_per_μm_eV": 2.68, "onset_above_band_gap_eV": 0.26, "onset_of_direct_absorption_at_10_per_μm_eV": 3.87, "direct_absorption_at_589_nm_per_μm": 0, "efficiency_of_an_ideal_solar_cell_0.5_μm_thick_by_direct_absorption_percent": 9.1}, "ground_state": {"method": "r²SCAN", "program": "dft", "energy_above_hull_meV_per_atom": 49, "magnetic_order": "none"}, "notes_on_the_results": {"notes": ["Every transition is moved up by 1.61 eV, which without the coupling would make the least direct gap 2.59 eV, as in HSE06. The coupling narrows r²SCAN's least direct gap by 0.17 eV, to 0.82 eV, which the shift makes 2.42 eV. It narrows r²SCAN's band gap by 0.17 eV, and the same change turns the 2.59 eV in HSE06 into 2.42 eV.", "Some polarisation reaches 1 per μm at 2.57 eV, and at 2.81 eV all of them do, a spread of 0.24 eV. By axis, it is first reached at 2.81 eV across c and 2.57 eV along c.", "Up to 9 eV, the mean ε₂, smoothed by 0.1 eV, has peaks of 3.4 at 4.3 eV and 7.7 at 6.4 eV.", "The mean index rises by 0.1072 from 656 to 486 nm, for an Abbe number of 11.3, which doesn't count, since the crystal absorbs at or near those wavelengths.", "Sunlight (AM1.5G) offers 7.2 mA/cm² above the band gap of 2.42 eV, of which a film 500 nm thick on a mirror, with no reflection at its front, absorbs 4.7. With only the radiative loss of a perfect absorber with that gap, a film's efficiency would be 9.1%. That is as uncertain as the absorption near the edge.", "Without the coupling, by the same functional and shift, absorption would reach 1 per μm at 3.46 eV, which is 0.87 eV above its band gap of 2.59 eV; the index at 589 nm would be 2.20; a film's efficiency would be 1.6%.", "With an empty 5f shell, the real absorption can begin far under HSE06's gap. UO₃'s begins about 1 eV under it (Wei et al., Chem. Sci. 16, 6744, 2025), and uranyl salts absorb from 2.5 eV (Skrodzki et al., Sci. Rep. 8, 11629, 2018), though our HSE06 gives UO₂F₂ a gap of 5.0 eV. The shift exceeds the unshifted direct gap with the coupling, so the strength of the absorption near the edge is uncertain. r²SCAN misplaces the f levels of Np, so the transitions from or to them are unreliable.", "HSE06's own gap with the coupling is 2.26 eV, where this spectrum takes 2.42."]}, "run_times": {"this_property": ["HSE06 single point with band energies (18 atoms, 4×4×4 k-mesh, bands at 1 k-point): 1.8 min on 16 vCPUs (Intel Xeon).", "r²SCAN+SOC single point with band energies (18 atoms, 3×3×3 k-mesh, with a search for the band edges over many further k-points): 3.0 min on 16 vCPUs (Intel Xeon).", "r²SCAN+SOC single point with independent-particle optics (18 atoms, 5×5×5 k-mesh, 15×15×15 k-mesh for the optics, 176 empty bands): 38 min on 32 vCPUs (Intel Xeon).", "r²SCAN single point with independent-particle optics (18 atoms, 5×5×5 k-mesh, 15×15×15 k-mesh for the optics, 88 empty bands): 5.5 min on 16 vCPUs (Intel Xeon).", "r²SCAN single point with independent-particle optics (18 atoms, 4×4×4 k-mesh, 88 empty bands, k·p interpolation between the k-points): 17 min on 4 vCPUs (Intel Xeon).", "Together these used 24 vCPU-hours."]}}